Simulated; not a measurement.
{"formula": "C24H18Cl4Mn2N12", "space_group": "P-1", "property": "magnetic ground state among collinear orders", "method": {"name": "r²SCAN+rVV10", "program": "dft", "known_error": "On insulators without a U in our tests, it told rightly whether a magnet has a net moment or is an antiferromagnet in 124 of 135, missed measured ordered moments by 0.4 μB on average, and gave an order to 9 of 22 that really have none. Its competing phases and elements may have used any of our builds. Put on one zero, their energies agreed within 0.13 meV per atom in nine of ten, but about one magnetic run in fifty ended in another state."}, "notes": ["The moments are spins alone, and a site's is that within a sphere whose radius is about 0.4 of its atom's shortest bond.", "A label such as Cl1 counts that element's sites, in the structure's order.", "Without a U, the gap in r²SCAN+rVV10 of a compound with moments on an open d shell can be several times too narrow."], "caution": "Some of these results are doubtful; see the notes after them.", "structure": {"cell": {"a": 6.875, "b": 7.359, "c": 14.989, "alpha": 100.59, "beta": 88.78, "gamma": 112.67}, "sites": [["Mn", "2i", 0.0927, 0.0059, 0.3021], ["C", "2i", 0.0137, 0.3331, 0.0863], ["C", "2i", 0.067, 0.2944, 0.1673], ["C", "2i", 0.0736, 0.95, 0.5027], ["C", "2i", 0.1377, 0.8255, 0.9716], ["C", "2i", 0.16, 0.0335, 0.8741], ["C", "2i", 0.2452, 0.2374, 0.8518], ["C", "2i", 0.2648, 0.8488, 0.5899], ["C", "2i", 0.2594, 0.7754, 0.4292], ["C", "2i", 0.2662, 0.4331, 0.7473], ["C", "2i", 0.3276, 0.7567, 0.5121], ["C", "2i", 0.3957, 0.6003, 0.8081], ["C", "2i", 0.4394, 0.5705, 0.8931], ["N", "2i", 0.019, 0.8889, 0.8126], ["N", "2i", 0.135, 0.9438, 0.5853], ["N", "2i", 0.1338, 0.8742, 0.4242], ["N", "2i", 0.1876, 0.2516, 0.7692], ["N", "2i", 0.2249, 0.0089, 0.9522], ["N", "2i", 0.3657, 0.3887, 0.9147], ["H", "2i", 0.0875, 0.482, 0.0709], ["H", "2i", 0.1802, 0.41, 0.2177], ["H", "2i", 0.1927, 0.8083, 0.036], ["H", "2i", 0.2225, 0.4425, 0.6797], ["H", "2i", 0.3071, 0.7138, 0.3652], ["H", "2i", 0.3201, 0.8497, 0.6574], ["H", "2i", 0.4292, 0.6769, 0.5163], ["H", "2i", 0.4603, 0.748, 0.7908], ["H", "2i", 0.464, 0.3064, 0.0541], ["Cl", "2i", 0.3235, 0.8706, 0.2145], ["Cl", "2i", 0.3167, 0.3406, 0.3716]], "relaxed_in": "r²SCAN+rVV10", "starting_structure": "a measured one from the Crystallography Open Database"}, "values": {"magnetic_order": "antiferromagnetic", "kind_of_order_is_decided_in_this_method": true, "net_moment_μB_per_formula_unit": 0.0, "site_moments_μB": {"Mn": [4.18, -4.18], "Cl1": [0.04, -0.04], "Cl2": [0.04, -0.04]}, "list_of_orders": [{"order": "the ground state's order (spins opposed in all of the Mn–Mn pairs at 6.05 Å, all at 6.87 Å, none at 7.36 Å and all at 9.15 Å)", "energy_meV_per_magnetic_atom": -2.3}, {"order": "spins opposed in all of the Mn–Mn pairs at 6.05 Å, all at 6.87 Å, all at 7.36 Å and all at 9.15 Å", "energy_meV_per_magnetic_atom": -2.3}, {"order": "spins opposed in all of the Mn–Mn pairs at 6.05 Å, all at 6.87 Å, none at 7.36 Å and none at 9.15 Å", "energy_meV_per_magnetic_atom": -2.3}, {"order": "spins opposed in all of the Mn–Mn pairs at 6.05 Å, all at 6.87 Å, all at 7.36 Å and none at 9.15 Å", "energy_meV_per_magnetic_atom": -2.3}, {"order": "parallel spins", "energy_meV_per_magnetic_atom": 0}]}, "ground_state": {"method": "r²SCAN+rVV10", "program": "dft", "energy_above_hull_meV_per_atom": 230}, "notes_on_the_results": {"notes": ["The formula unit of a net moment is C12H9Cl2MnN6.", "By their coarse meshes of k-points, the list's energies can be several meV off.", "Spins are opposed in all of the Mn–Mn pairs at 6.05 Å and in all at 6.87 Å. The spins form alternating (1 0 −2) layers, 4.9 Å apart. With its spins parallel, the net moment is 5.00 μB per formula unit, which counts the spin outside the spheres too.", "This is the lowest state found from 16 collinear starts. The list's distances and energies, per Mn, are from rougher runs with fewer k-points, on the structure relaxed from parallel spins. With the full k-points, and relaxed only where that promised a gain, this state lies 2.3 meV per Mn below parallel spins. Relaxing this order promised next to no gain, so its structure is the one to which the parallel start relaxed. The list leaves out further states, from −2.2 up."]}}